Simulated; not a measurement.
{"material": "amorphous Si₇₄Ge₁₀Al₈Zn₈ oxide", "family": "silicate glasses and oxynitrides", "design": {"base": "Si", "second": "Ge", "second_percent": 10, "third": "Zn", "third_percent": 8, "fourth": "Al", "fourth_percent": 8, "nitrogen": 0}, "nominal_atomic_percent": {"Al": 2.78, "Ge": 3.47, "O": 65.28, "Si": 25.69, "Zn": 2.78}, "method": "The learned potential PET-MAD-S 1.6 cooled 6 melts of about 101 atoms (starting temperature 4000 to 4400 K) at 89 to 96 K/ps, with its pressure corrected to DFT's, to 45% of their starting temperature, and then to 300 K in a few ps. r²SCAN+rVV10 then relaxed each glass's atoms and volume at 0 K. Springs kept the hot anions from pairing. So fast a quench leaves more disorder than a real glass has, and the composition may really crystallise or unmix. VASP then calculated the cells in r²SCAN+rVV10 at one k-point, without spin. A cell counts as relaxed if no force is over 0.15 eV/Å. A learned potential proposes how the ions follow a strain or a field, and directions in which it slides are pinned. That can leave one cell's modulus a fifth too high. The moduli are Voigt's averages, an upper bound. Neighbours are counted within 1.32 times the cation's usual distance to its three nearest anions, and their means are over the cations. The mean bond length averages each kind of bond's median. The formation energy is from the elements' crystals and molecules, whose runs had their own cutoff and k-meshes, with no correction. The electrons' responses are plain r²SCAN's. The spectrum is of independent electrons on a finer mesh, with the empty bands raised by HSE06's shift. Tauc's line is fitted where α is 30,000 to 200,000 per cm, and no gap is given where it ends well below the cells' lowest transitions. The index is at 633 nm, from ε∞ in a finite field, with that spectrum's dispersion.", "check_against_measurements": {"summary": "Against measurements on dense films and bulk glasses of oxides and oxynitrides, this method's mean error, and its root-mean-square error in a change, were: density 1% low and 5% (45 cases); Young's modulus 18% low and 21% (29 cases); index 1% high and 3% (34 cases); dielectric constant κ 3% low and 37% (76 cases); Tauc gap 13% low and 23% (31 cases, and 1 with no value). Over amorphous materials of all sorts, they were 1% high and 2% for 50 bond lengths, and 1% high and 13% for 53 coordination numbers. No formation energy or thermal conductivity was compared.", "properties": {"density": {"bar": "met", "least_change_taken_as_resolved": "12%"}, "Young's modulus": {"bar": "missed, with an error in a change of 21% (23% among films), against a bar of 11% and 64% for predicting no change", "least_change_taken_as_resolved": "26%"}, "refractive index": {"bar": "missed, with an error in a change of 4.1% among films, against a bar of 3.5% and 19% for predicting no change", "least_change_taken_as_resolved": "7%"}, "dielectric constant κ": {"bar": "missed, with an error in a change of 37% (45% among films), against a bar of 15% and 90% for predicting no change", "least_change_taken_as_resolved": "57%"}, "Tauc gap": {"bar": "missed, with an error in a change of 23%, against a bar of 9% and 39% for predicting no change", "least_change_taken_as_resolved": "26%"}, "mean bond length": {"bar": "missed, with an error in a change of 2.7% among films, against a bar of 2% and 22% for predicting no change", "least_change_taken_as_resolved": "4%"}, "mean coordination number": {"bar": "missed, with an error in a change of 13% (15% among films), against a bar of 10% and 69% for predicting no change", "least_change_taken_as_resolved": "17%"}}}, "density_g_per_cm3": {"mean": 2.482, "standard_error": 0.048, "cells": 6}, "youngs_modulus_gpa": {"mean": 60.994, "standard_error": 2.706, "cells": 6}, "refractive_index": {"mean": 1.495, "standard_error": 0.013, "cells": 4}, "static_dielectric_constant": {"mean": 4.501, "standard_error": 0.239, "cells": 4}, "tauc_gap_ev": {"mean": 5.798, "standard_error": 0.203, "cells": 4}, "mean_coordination": {"mean": 3.995, "standard_error": 0.029, "cells": 6}, "mean_bond_length_angstrom": {"mean": 1.674, "standard_error": 0.006, "cells": 6}, "formation_energy_ev_per_atom": {"mean": -2.757, "standard_error": 0.014, "cells": 6}, "reuss_lower_bound_on_youngs_modulus_gpa": 53.098, "neighbours": {"Al": {"O": {"number": 4.0, "median_distance_angstrom": 1.744}}, "Ge": {"O": {"number": 4.095, "median_distance_angstrom": 1.743}}, "O": {"Al": {"number": 0.162, "median_distance_angstrom": 1.744}, "Ge": {"number": 0.218, "median_distance_angstrom": 1.743}, "Si": {"number": 1.582, "median_distance_angstrom": 1.621}, "Zn": {"number": 0.162, "median_distance_angstrom": 2.023}}, "Si": {"O": {"number": 4.006, "median_distance_angstrom": 1.621}}, "Zn": {"O": {"number": 3.765, "median_distance_angstrom": 2.023}}}, "spectrum": {"note": "Near and below the gap it includes the defect states that so fast a quench leaves.", "photon_energy_ev": [4.8, 5.3, 5.8, 6.3, 6.8, 7.3, 7.8, 8.3, 8.8], "epsilon_2": [0.0, 0.004, 0.021, 0.058, 0.099, 0.179, 0.302, 0.454, 0.609]}, "notes_on_the_results": {"remarks": ["HSE06's highest filled and lowest empty levels at Γ, which may be a defect's, lie 5.19, 5.80, 5.83, 5.64 eV apart in the cells. It puts the six levels on each side of the gap 1.31 eV further apart, on average, than r²SCAN does.", "Tauc's line is fitted to the cells' mean r²SCAN spectrum of independent electrons, raised by that much, where α is 30,000 to 200,000 cm⁻¹. α first reaches 10,000 cm⁻¹ at 6.10 eV and 100,000 cm⁻¹ at 8.15 eV.", "The cells' own indices are 1.529, 1.468, 1.492, 1.492, and those cells' mean density is 2.495 g/cm³."]}, "run_times": ["melt and quench on the learned potential PET-MAD-S 1.6 (with VASP's single points, to correct its pressure), 6 runs (98 to 103 atoms): 6,762 to 8,272 s each on 4 vCPUs (AMD EPYC).", "r²SCAN+rVV10 relaxation in VASP, 6 runs (98 to 103 atoms): 562 to 30,652 s each on 16 vCPUs (AMD EPYC).", "r²SCAN response to a field in VASP, 4 runs (101 to 103 atoms): 1,486 to 2,497 s each on 16 vCPUs (AMD EPYC, Intel Xeon).", "r²SCAN response to a field in VASP (again, by damped steps, as the Born charges had missed their sum rule), 2 runs (101 atoms): 1,564 to 4,470 s each on 16 vCPUs (AMD EPYC, Intel Xeon).", "r²SCAN+rVV10 force constants in VASP, 4 runs (101 to 103 atoms): 1,077 to 1,777 s each on 16 vCPUs (AMD EPYC, Intel Xeon).", "r²SCAN+rVV10 elastic constants in VASP, 6 runs (98 to 103 atoms): 1,974 to 3,088 s each on 16 vCPUs (AMD EPYC).", "HSE06 levels in VASP, 4 runs (101 to 103 atoms): 227 to 268 s each on 16 vCPUs (AMD EPYC).", "r²SCAN optical spectrum in VASP, 4 runs (101 to 103 atoms): 548 to 985 s each on 16 vCPUs (AMD EPYC, Intel Xeon)."]}